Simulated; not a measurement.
{"material": "amorphous Sb₂₉Ge₉Te₆₂", "nominal_atomic_percent": {"Ge": 9.0, "Sb": 29.0, "Te": 62.0}, "how_its_cells_were_made": "A learned potential (a NEP) cooled 6 melts of about 100 atoms (starting temperature 1200 K) at 2.1 to 6.3 K/ps, under 0.3 GPa, and another, PET-MAD, annealed them. VASP, in r²SCAN+rVV10 without spin, then relaxed each glass's atoms and volume at 0 K. The melts were cooled under a load, which was chosen to bring six trial glasses near their measured densities. So fast a quench leaves more disorder than a real glass has, and the composition may really crystallise or unmix.", "cell": "Number 5 of 6. One cell's values scatter about the glass's.", "atoms_in_the_cell": {"Ge": 9, "Sb": 28, "Te": 60}, "structure": {"method": "A learned potential's quench, last relaxed in r²SCAN+rVV10 by our DFT code.", "cubic_cell_side_angstrom": 15.083, "positions_angstrom": {"Ge": [[12.61, 10.32, 1.79], [15.06, 7.39, 4.05], [10.57, 5.0, 14.82], [1.69, 0.51, 2.77], [6.58, 11.56, 5.79], [3.24, 6.92, 4.61], [1.67, 9.31, 4.01], [3.78, 4.29, 0.1], [6.71, 7.57, 4.66]], "Sb": [[3.13, 3.85, 8.06], [13.03, 9.67, 12.53], [4.14, 9.41, 7.51], [1.21, 5.17, 12.24], [13.51, 10.65, 5.98], [4.49, 0.53, 14.88], [10.06, 2.92, 9.21], [0.41, 7.07, 14.98], [11.05, 1.88, 2.03], [11.17, 13.95, 5.42], [9.16, 10.98, 9.16], [5.98, 14.8, 4.1], [6.22, 3.2, 12.35], [8.24, 8.06, 0.68], [15.03, 14.23, 11.54], [3.25, 12.35, 2.17], [4.37, 12.88, 10.83], [12.42, 2.25, 12.55], [5.84, 3.51, 5.03], [3.14, 8.92, 12.1], [12.45, 13.52, 14.18], [14.89, 7.54, 9.22], [10.48, 5.74, 3.74], [12.33, 13.2, 9.16], [14.87, 3.5, 10.37], [9.67, 6.89, 8.16], [8.07, 6.44, 11.92], [4.88, 8.37, 0.88]], "Te": [[7.0, 0.91, 10.79], [12.98, 14.91, 2.71], [7.67, 1.8, 3.34], [11.78, 3.26, 4.4], [6.61, 1.93, 7.26], [4.6, 6.0, 6.78], [5.55, 13.35, 7.43], [0.01, 10.09, 10.61], [13.6, 5.89, 11.54], [1.27, 5.17, 4.48], [3.13, 12.02, 7.81], [1.13, 0.36, 9.27], [1.47, 14.11, 0.64], [5.8, 13.58, 1.49], [14.81, 1.86, 3.73], [11.0, 11.19, 4.81], [3.73, 2.09, 2.12], [10.06, 8.06, 10.8], [7.56, 5.37, 9.33], [0.36, 4.5, 7.74], [9.58, 4.09, 12.61], [12.34, 1.2, 9.69], [13.73, 13.8, 6.69], [12.7, 3.61, 0.36], [13.05, 7.71, 5.74], [11.73, 4.94, 8.1], [10.52, 0.47, 13.68], [8.27, 5.42, 5.52], [8.77, 10.71, 14.94], [2.12, 12.77, 12.59], [4.4, 6.74, 13.66], [10.78, 7.58, 14.54], [2.64, 13.81, 4.45], [1.37, 8.92, 7.08], [5.24, 9.1, 10.25], [11.82, 10.21, 8.69], [6.5, 13.94, 12.56], [3.44, 2.81, 12.83], [2.11, 9.05, 1.23], [4.86, 10.87, 13.82], [9.32, 2.02, 6.65], [3.27, 2.14, 5.88], [3.89, 0.47, 9.89], [13.53, 7.28, 1.93], [11.28, 11.9, 12.14], [7.27, 10.09, 12.66], [14.92, 1.22, 13.45], [5.2, 6.11, 2.74], [9.68, 13.63, 8.1], [8.76, 8.74, 3.31], [14.36, 10.8, 14.72], [4.79, 10.38, 4.31], [8.19, 13.0, 4.34], [8.81, 4.67, 1.65], [7.69, 9.58, 7.11], [1.17, 4.51, 0.7], [14.7, 11.24, 3.37], [6.88, 2.17, 14.87], [11.05, 12.8, 1.4], [2.41, 6.72, 10.17]]}}, "density": {"method": "The volume that VASP's r²SCAN+rVV10 gave after the learned potential's quench.", "known_error": "It was about 4% under the measured density in 32 chalcogenide glasses and films.", "g_per_cm3": 5.67}, "thermal_conductivity": {"method": "Calculated by the harmonic theory of Allen and Feldman, in r²SCAN+rVV10 without spin, by our plane-wave PAW DFT code. That relaxed the cell's atoms again at its volume, to 0.003 eV/Å, and found its force constants by perturbation theory, at 300 eV and Γ. They were interpolated to 4×4×4 wavevectors, with the long-ranged forces of the Born charges. A mode's diffusivity sums its couplings to the others by the heat flux, and we gave that sum's delta function a Gaussian's standard deviation of 0.27 meV, which is four spacings of the lower half of the modes. The modes have Bose–Einstein statistics, and the structure is frozen at every temperature. Anharmonicity, the long free paths of sound waves, any electrons' heat and a film's interfaces are left out.", "known_error": "It usually reads low, and it failed its check on changes. For about 35 chalcogenide glasses and films at room temperature, it gave a median of about 0.75 of the measured value, and 0.6 to 1.15 for eight in ten. Most bulk selenides read about 0.7, as did Ge₂Sb₂Te₅, the best-measured film, while one laboratory's films and two Te-rich glasses mostly read high. It followed the changes among bulk Ge–Ga–Se glasses, but among like tellurides it did worse than assuming none. Other temperatures are unchecked, and many such glasses soften or crystallise below 600 K.", "at_300_k_w_per_m_k": 0.14, "along_x_y_and_z_at_300_k_w_per_m_k": [0.128, 0.138, 0.154], "by_temperature_w_per_m_k": {"100 K": 0.132, "150 K": 0.137, "200 K": 0.139, "250 K": 0.14, "300 K": 0.14, "400 K": 0.141, "500 K": 0.141, "600 K": 0.141}}, "dielectric_response": {"method": "Perturbation theory in r²SCAN+rVV10 by our DFT code, on one shifted k-point, with the ions' part from the harmonic modes at Γ. One soft mode can dominate that part in a cell.", "known_error": "These weren't checked against measurements, and defect levels in a quenched cell's gap can inflate them. In 99 chalcogenide cells the electronic constant was a median 6% above that of a method in VASP, and the static one 9%. In this cell, the program warned that the k-points may be too few for this response.", "electronic_dielectric_constant": 16.9, "static_dielectric_constant": 35.1, "mean_born_charges_e": {"Ge": 2.14, "Sb": 2.97, "Te": -1.71}}, "notes_on_the_results": {"remarks": ["6 of the 6 melts showed Bragg peaks at first, and ended amorphous only when cooled again, faster."]}, "run_times": ["r²SCAN+rVV10 relaxation, perturbation theory with a field and Allen–Feldman sums in our DFT code (97 atoms): 3,081 s on 16 vCPUs (AMD EPYC)."]}